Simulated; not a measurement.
{"property": "local vibrational modes of a defect", "host": "Hf₀.₅Zr₀.₅O₂ in hafnia's polar orthorhombic form, with Hf and Zr in alternate (001) planes", "formula": "HfZrO4", "defect": "Si on a site of Hf paired with W on a site of Hf", "symbol": "Si_Hf–W_Hf", "charge": "0", "space_group_of_the_host": "Pc", "series": ["Local modes of Si on a site of Hf paired with another defect, in Hf₀.₅Zr₀.₅O₂ in hafnia's polar orthorhombic form, with Hf and Zr in alternate (001) planes", "Local modes of Si_Hf–W_Hf in Hf₀.₅Zr₀.₅O₂ in hafnia's polar orthorhombic form, with Hf and Zr in alternate (001) planes, by charge", "Local modes of Si_Hf–W_Hf(0) across hosts"], "method": "Every value is calculated by DFT, and not measured, in the plane-wave PAW program VASP 6.6.1, and is in the meta-GGA r²SCAN unless it's under another method's name. The cell has 96 sites, on the lattice of r²SCAN in our DFT code, with one mean-value k-point, a cutoff of 500 eV and the PAW files Hf_sv_GW, O_GW_new, Si, W_sv_GW and Zr_sv_GW. Each run began with a rough one in PBEsol. The form and spin that it starts from were the lowest at this charge in HSE06, in a search of many sites, shapes and spins in our DFT code, on an earlier build, in which this charge is stable for some Fermi levels. That leaves out states whose carrier spreads into the host's bands. Such a search misses a lower form in about 4% of cases. r²SCAN relaxed that start, and moved the light atom (Si#1) by ±0.02 Å along three axes. The other force constants began as the perfect supercell's in r²SCAN, with guessed springs for new bonds. Those that a local mode needs were then calculated, by further moves along it, until at least 95% of it lay along calculated moves. That analysis is by our own code. To compare methods, the screened hybrid HSE06 and the GGAs PBEsol and RPBE were each set to relax the defect in that cell, and to move it there along the highest of those modes, up to three (only the highest of a degenerate set), allowing for a small change in their shape. All keep that one lattice. Each method's own would change its values. There is no dispersion term, spin–orbit coupling, temperature or zero-point expansion of the lattice.", "lab_check": "For modes of heavier atoms, r²SCAN passed a check against 45 measured lines in semiconductors, with none in an oxide. It found no mode for one. Its harmonic values of the rest were 2.0% off on average and 9% at worst, and its changes between defects in one host were 8% off, with the right sign in 269 of the 270 that were over 3%. HSE06 was about 2% off, and PBEsol and RPBE 3 to 4% too low. Over both H and heavier atoms, 45 isotope shifts were 4.6% off. Most of the measured lines were read in abstracts, reviews and tables, and no mode in a gap of the host's bands was among them.", "known_error": "In 95 defects in oxides, nitrides and other crystals with wide gaps, a cell of about twice this size changed local modes by 0.5% on average and 2.6% at most, but for one that relaxed otherwise. A 2×2×2 k-mesh changed those of about 120 defects by 0.2% on average and 3% at most. Harder PAW files at 950 eV changed 115 defects' modes by 0.5% on average and 7% at most. Moving every atom changed three defects' by at most 0.2%. A mode near a band's edge can count as local in one cell and not in another, and one can be missed if it's weakly localised, above all in a gap, or if it lies mostly on a displaced neighbour. Under 1,000 cm⁻¹ HSE06's values, which come from its forces, are now and then rough. ", "definitions": "A local mode here lies outside the perfect crystal's phonon bands (over 1% above their top, or in a gap and 2.5% clear of them), and has at least 30% of its kinetic energy on the light atoms and their neighbours. The defect's other atoms may have modes of their own, which are given apart, and only where they were calculated and lie over 2% above the bands. The point group is that of the atoms within about 3 Å of the defect, to 0.05 Å. Modes that it makes degenerate are given as one, at their mean, since the cell's shape and its k-points can split them, and can lower the point group too. Wavenumbers are harmonic unless they're called anharmonic, and are for each element's commonest isotope. Whether a mode shows in infrared absorption or Raman scattering isn't calculated. A light atom's force constants and own wavenumbers are with every other atom held, along its three principal axes, and aren't lines of a spectrum. Its quartiles are those of the wavenumbers among which its kinetic energy along that axis is shared once all atoms move. Inside the host's bands these are rough, since they rest mostly on the perfect crystal's force constants, and are no sharp lines. A small v is a vacancy.", "notes": ["RPBE has no values, as by our test it relaxed to another structure, or put the unpaired electrons elsewhere."], "structure_in_r²SCAN": {"shape": "One Si lies 0.63 Å from a 7-fold site of Hf, with 4 O at 1.64 to 1.70 Å. One W lies on a 7-fold site of Hf, with 7 O at 1.96 to 2.46 Å. Those two atoms are 4.14 Å apart.", "point_group": "C1", "atoms_Å": {"Si#1": "0.000 0.000 0.000", "O#2": "-1.171 0.997 -0.582", "O#3": "1.405 0.674 -0.606", "O#4": "0.173 0.421 1.618", "O#5": "0.301 -1.397 -0.911", "W#6": "-2.978 -2.859 0.238"}, "largest_force_left_eV/Å": 0.007}, "electrons_in_r²SCAN": {"net_spin_μB": 2, "moments_in_the_atoms'_spheres_μB": {"W#6": 1.52}, "least_gap_within_one_spin_at_the_k_point_eV": 1.35, "energies_of_other_net_spins_above_it_unrelaxed_eV": {"0 μB, with every electron paired (opposed spins weren't tried, and may lie lower)": 0.96, "4 μB": 4.56}}, "top_of_the_host's_phonon_bands_in_r²SCAN": "784 cm⁻¹, from the force constants of a perfect cell of 144 sites. Those lack the long-range field of the longest longitudinal optical waves, which may lie higher, or in a gap. Without that field a gap among the optical bands can also close, and a mode in it then isn't listed.", "local_modes": [{"r²SCAN_wavenumber_cm⁻¹": 881, "degeneracy": 1, "lies": "12% above the host's phonon bands", "motion": "It mainly stretches O#2–Si#1.", "shares_of_its_kinetic_energy": {"O#2": 0.51, "Si#1": 0.33, "O#3": 0.04, "O#5": 0.03}, "moves_for_a_longest_of_1": {"Si#1": "0.50 -0.35 0.06", "O#2": "-0.75 0.58 -0.33", "O#3": "-0.21 -0.16 0.03", "O#4": "-0.02 0.04 0.06", "O#5": "-0.01 0.22 0.10"}, "changes_of_bonds_with_those_moves": {"Si#1–O#2": 1.58, "Si#1–O#3": -0.5, "Si#1–O#5": -0.59}, "isotopes_in_r²SCAN": [{"change": "³⁰Si in place of ²⁸Si at Si#1", "wavenumber_cm⁻¹": 871, "shift_cm⁻¹": -9.9}, {"change": "¹⁸O in place of ¹⁶O at O#2", "wavenumber_cm⁻¹": 851, "shift_cm⁻¹": -30.3}], "by_method_cm⁻¹": {"r²SCAN": 881, "HSE06": 904, "PBEsol": 840}, "methods'_range_as_%_of_their_mean": 7.3}, {"r²SCAN_wavenumber_cm⁻¹": 875, "degeneracy": 1, "lies": "12% above the host's phonon bands", "motion": "It's mostly a motion of other atoms, with under a tenth of its kinetic energy on Si#1.", "shares_of_its_kinetic_energy": {"O#3": 0.64, "O#5": 0.12, "O#2": 0.1, "Si#1": 0.09}, "moves_for_a_longest_of_1": {"Si#1": "-0.15 -0.12 0.19", "O#2": "-0.29 0.23 -0.12", "O#3": "0.77 0.63 -0.09", "O#4": "0.00 0.03 0.07", "O#5": "-0.08 -0.38 -0.19"}, "changes_of_bonds_with_those_moves": {"Si#1–O#2": 0.42, "Si#1–O#3": 1.18, "Si#1–O#5": 0.43}, "isotopes_in_r²SCAN": [{"change": "³⁰Si in place of ²⁸Si at Si#1", "wavenumber_cm⁻¹": 873, "shift_cm⁻¹": -2.1}, {"change": "¹⁸O in place of ¹⁶O at O#3", "wavenumber_cm⁻¹": 844, "shift_cm⁻¹": -31.2}], "by_method_cm⁻¹": {"r²SCAN": 875, "HSE06": 892, "PBEsol": 837}, "methods'_range_as_%_of_their_mean": 6.3}, {"r²SCAN_wavenumber_cm⁻¹": 810, "degeneracy": 1, "lies": "3% above the host's phonon bands, but so near them that the longest longitudinal optical waves, which the cell lacks, may reach it", "shares_of_its_kinetic_energy": {"Si#1": 0.37, "O#4": 0.29, "O#5": 0.12, "O#3": 0.04}, "moves_for_a_longest_of_1": {"Si#1": "-0.20 -0.39 -0.74", "O#2": "0.13 -0.07 0.11", "O#3": "0.28 0.22 0.00", "O#4": "0.08 0.28 0.96", "O#5": "0.01 0.51 0.36"}, "changes_of_bonds_with_those_moves": {"Si#1–O#2": -0.34, "Si#1–O#3": 0.38, "Si#1–O#4": 1.83, "Si#1–O#5": -1.3}, "isotopes_in_r²SCAN": [{"change": "³⁰Si in place of ²⁸Si at Si#1", "wavenumber_cm⁻¹": 800, "shift_cm⁻¹": -9.9}, {"change": "¹⁸O in place of ¹⁶O at O#4", "wavenumber_cm⁻¹": 800, "shift_cm⁻¹": -10.6}], "by_method_cm⁻¹": {"r²SCAN": 810, "HSE06": 847, "PBEsol": 775}, "methods'_range_as_%_of_their_mean": 9.0}], "light_atoms_in_r²SCAN": [{"atom": "Si#1", "neighbours_Å": {"O#2": 1.645, "O#3": 1.672, "O#4": 1.681, "O#5": 1.695}, "principal_axes": [{"axis": "0.64 -0.65 -0.41", "force_constant_eV/Å²": 40.4, "own_wavenumber_cm⁻¹": 627, "quartiles_cm⁻¹": [340, 590, 880]}, {"axis": "0.55 0.01 0.84", "force_constant_eV/Å²": 36.8, "own_wavenumber_cm⁻¹": 598, "quartiles_cm⁻¹": [350, 510, 810]}, {"axis": "0.54 0.76 -0.36", "force_constant_eV/Å²": 26.3, "own_wavenumber_cm⁻¹": 505, "quartiles_cm⁻¹": [230, 400, 660]}]}], "bonds_by_method_Å": {"mean from Si#1 to O#2, O#3, O#4 and O#5": {"r²SCAN": 1.673, "HSE06": 1.661, "PBEsol": 1.691}}, "host_crystal": {"primitive_cell_Å": ["0.0000 5.0511 0.0000", "-0.0077 0.0000 5.0781", "5.2654 0.0000 -0.0080"], "supercell_matrices": {"96 sites": [[0, 0, 2], [1, 2, 0], [-2, 0, 1]]}}, "run_times": ["r²SCAN relaxation, force constants and local modes, in VASP, in the small cell (96 atoms): 13,353 s on 16 vCPUs (AMD EPYC).", "another method's or cell's relaxation and displacements, in VASP, with no result as it passed its time limit: 43,204 s on 32 vCPUs (AMD EPYC).", "HSE06 relaxation and displacements, in VASP, in the small cell (96 atoms): 36,957 s on 60 vCPUs (Intel Xeon).", "PBEsol relaxation and displacements, in VASP, in the small cell (96 atoms): 4,019 s on 16 vCPUs (AMD EPYC).", "RPBE relaxation and displacements, in VASP, in the small cell (96 atoms): 9,882 s on 16 vCPUs (AMD EPYC).", "r²SCAN single point at another spin, in VASP, in the small cell, begun again by direct minimisation as density mixing had failed (96 atoms): 1,327 s on 16 vCPUs (Intel Xeon).", "r²SCAN single point at another spin, in VASP, in the small cell (96 atoms): 928 s on 16 vCPUs (Intel Xeon)."]}